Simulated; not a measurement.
{"material": "amorphous Sb₉As₇Se₈₄", "family": "infrared chalcogenide glasses", "design": {"base": "Se", "second": "Sb", "second_percent": 9, "third": "As", "third_percent": 7, "fourth": null, "fourth_percent": 0}, "nominal_atomic_percent": {"As": 7.0, "Sb": 9.0, "Se": 84.0}, "method": "One cell of this glass. A learned potential (a NEP) made a melt of about 100 atoms at 1400 K. The DFT code then cooled it on r²SCAN+rVV10's own forces, from 1200 to 300 K at 14 K/ps under 0.3 GPa, at Γ, with large-core PAW datasets, a cutoff of 300 eV, a smearing of 0.15 eV, steps of 10 fs and a loose convergence of the electrons. It then relaxed the atoms and the volume at 0 K, with its usual datasets. One cell's values scatter about the glass's. The load was chosen to bring six trial glasses near their measured densities when a learned potential cooled them. So fast a quench leaves more disorder than a real glass has, and the composition may really crystallise or unmix. The DFT code calculated the cells in r²SCAN+rVV10 at Γ, without spin. A cell counts as relaxed if no force is over 0.15 eV/Å. A learned potential proposes how the ions follow a strain or a field, and directions in which it slides are pinned. That can leave one cell's modulus a fifth too high. The moduli are Voigt's averages, an upper bound. Neighbours are counted within 0.4 Å of the sum of their covalent radii but not across four-membered rings, and their means are over the atoms. The mean bond length averages each kind of bond's median. The formation energy is from the elements' crystals, in the same build and at the same cutoff but on their own k-meshes, with no correction. The electrons' responses are plain r²SCAN's. ε∞ and the Born charges are by perturbation theory, on a shifted 2×2×2 mesh. The spectrum is the DFT code's, of independent electrons on a 2×2×2 mesh, with the empty bands raised by HSE06's shift. Tauc's line is fitted where α is 100,000 to 400,000 per cm. The index is at 1550 nm, from that spectrum alone. The index leaves out the defects' absorption, below the Tauc gap or under 0.25 eV in r²SCAN. From that cut up to the foot of the range of Tauc's fit, or to 0.2 eV above the cut if that is higher, ε₂ is capped by a curve of Tauc's form, (1 − cut/E)², which is scaled to meet the spectrum there, so that ε₂ falls to zero with no step. That shape is a choice. The cut, and the share of ε₂ that the cap keeps, are the whole glass's. A nearly gapless cell's index can be a fifth from the others'. In plain r²SCAN this cell's gap is 1.17 eV at Γ, but 1.06 eV on the spectrum's mesh, so a gap at Γ overstates its band gap.", "check_against_measurements": "None of these values has been checked against measurements.", "atoms_in_the_cell": {"As": 7, "Sb": 9, "Se": 84}, "density_g_per_cm3": 4.481, "youngs_modulus_gpa": null, "mean_coordination": 2.16, "mean_bond_length_angstrom": 2.442, "formation_energy_ev_per_atom": 0.011, "static_dielectric_constant": 11.812, "refractive_index": 2.795, "tauc_gap_ev": 1.474, "bulk_modulus_gpa": null, "shear_modulus_gpa": null, "electronic_dielectric_constant": 7.938, "hse06_gap_between_levels_at_gamma_ev": 1.629, "failures": [], "structure_relaxed_by_dft": {"cubic_cell_side_angstrom": 14.516, "positions_angstrom": {"As": [[0.719, 7.532, 10.305], [10.963, 10.107, 4.473], [12.19, 13.179, 12.383], [12.192, 4.707, 14.484], [3.486, 9.65, 10.307], [7.841, 1.253, 3.878], [12.891, 7.02, 4.046]], "Sb": [[10.148, 12.74, 1.857], [3.56, 0.484, 10.799], [8.976, 11.968, 7.028], [11.359, 2.291, 12.336], [8.371, 7.945, 4.835], [4.54, 9.341, 3.862], [2.099, 2.862, 6.812], [9.115, 4.112, 6.011], [11.118, 9.725, 10.847]], "Se": [[0.976, 0.828, 2.765], [12.605, 0.597, 8.676], [9.194, 2.57, 0.7], [6.892, 4.107, 9.551], [0.201, 9.227, 8.725], [14.437, 5.117, 0.912], [8.638, 10.848, 13.706], [10.869, 11.23, 14.343], [2.574, 12.089, 6.106], [4.703, 3.925, 12.481], [6.778, 7.291, 2.838], [11.261, 8.321, 2.84], [9.65, 4.846, 3.553], [14.43, 1.337, 13.97], [0.093, 14.169, 7.77], [1.334, 3.46, 9.292], [5.531, 13.84, 7.68], [3.116, 7.331, 2.897], [3.325, 11.539, 11.812], [4.746, 1.383, 8.584], [13.418, 7.646, 11.858], [12.254, 7.504, 6.327], [13.14, 10.875, 9.551], [8.267, 10.412, 2.822], [11.659, 7.166, 10.373], [8.189, 9.176, 0.805], [2.923, 11.22, 2.68], [7.602, 6.116, 6.61], [14.506, 10.025, 0.769], [11.243, 6.928, 14.27], [3.582, 6.528, 6.159], [8.788, 4.538, 12.571], [0.691, 4.597, 5.449], [6.039, 13.036, 2.248], [8.862, 0.031, 7.254], [9.213, 9.337, 9.106], [8.226, 5.723, 10.53], [5.091, 14.394, 0.594], [6.436, 5.012, 3.608], [8.086, 0.659, 0.028], [5.109, 12.96, 11.195], [2.643, 9.778, 5.735], [12.82, 4.373, 12.198], [3.721, 12.411, 8.143], [4.979, 6.945, 14.123], [2.101, 8.645, 11.984], [13.571, 0.898, 11.708], [11.034, 12.732, 10.399], [1.381, 4.864, 13.675], [6.608, 9.221, 6.383], [7.905, 11.302, 9.256], [5.239, 1.623, 12.428], [2.996, 1.673, 3.574], [5.603, 8.598, 10.72], [13.664, 4.24, 8.95], [12.655, 2.667, 7.528], [2.867, 13.531, 0.201], [10.928, 1.824, 2.217], [6.047, 14.203, 4.315], [0.622, 10.26, 2.927], [1.291, 6.53, 6.635], [11.948, 0.084, 1.067], [14.302, 12.312, 0.1], [3.332, 11.219, 0.341], [3.038, 7.919, 0.624], [9.782, 0.424, 5.116], [9.008, 6.147, 14.232], [4.615, 4.461, 10.184], [6.951, 2.666, 5.578], [1.881, 2.491, 13.56], [13.886, 1.279, 4.455], [8.954, 14.245, 12.483], [4.228, 4.384, 6.948], [10.257, 2.177, 9.976], [6.033, 8.728, 13.023], [3.106, 3.945, 2.847], [5.241, 3.965, 1.864], [14.041, 11.671, 12.245], [6.752, 11.476, 5.632], [12.024, 4.777, 3.746], [13.721, 13.769, 5.639], [12.899, 9.717, 5.926], [8.222, 1.32, 10.91], [12.064, 11.93, 3.381]]}}, "notes_on_the_results": {"why_null": "Values of youngs_modulus_gpa, bulk_modulus_gpa and shear_modulus_gpa that aren't known to be sound are left out."}, "run_times": ["melt and quench on a learned NEP in LAMMPS, and an anneal on PET-MAD-S 1.6, of which only 4 hot melts are used here, 6 runs (100 atoms): 1,115 to 1,170 s each on 4 vCPUs (AMD EPYC).", "r²SCAN+rVV10 dynamics in the DFT code, for one of a quench's four stages, 16 runs (100 atoms): 180 to 342 s each on one H100.", "r²SCAN+rVV10 relaxation, 4 runs (100 atoms): 240 to 518 s each on 8 vCPUs (AMD EPYC, Intel Xeon).", "r²SCAN optical spectrum and HSE06 levels in the DFT code, 4 runs (100 atoms): 121 to 547 s each on 16 vCPUs (AMD EPYC, Intel Xeon).", "r²SCAN+rVV10 elastic constants in the DFT code, with the ions' moves proposed by the learned potential PET-MAD-S 1.6, 4 runs (100 atoms): 200 to 299 s each on 16 vCPUs (AMD EPYC).", "r²SCAN response to a field in the DFT code, 4 runs (100 atoms): 21 to 24 s each on one H100.", "r²SCAN+rVV10 force constants in the DFT code, along moves proposed by the learned potential PET-MAD-S 1.6, 4 runs (100 atoms): 156 to 512 s each on 16 vCPUs (AMD EPYC, Intel Xeon)."]}